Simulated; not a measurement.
{"formula": "KBiGe2Cl8", "space_group": "P-1", "property": "Bader charges", "method": {"name": "r²SCAN+rVV10, with Bader's analysis of the density", "program": "our DFT code", "known_error": "In our tests on over 100 crystals, our DFT code's and VASP's mean charges of an element differed by 0.01 e in the median, and by about 0.3 e at most, in perchlorates, where our DFT code's match a calculation with all the electrons."}, "notes": ["Sites are numbered by element in the order of the structure's list, and are given only where an element's atoms differ by 0.05 e or more.", "A Bader charge is not an oxidation state: in a salt it's usually smaller, and in an alloy it also counts how the atoms share the space.", "Our own script averages the atoms' charges, and gives any maximum of the density on a bond between two like atoms of a non-metal or metalloid to those atoms.", "The values leave out spin–orbit coupling.", "The remaining notes are on the crystal's structure and ground state.", "Without spin–orbit coupling, the gap in r²SCAN+rVV10 of a compound of Pb, Bi or Po can be far wider than the real one, as it is in PbTe and Bi₂Te₃.", "With spin–orbit coupling a gap in r²SCAN+rVV10 is usually too narrow, so it needn't be nearer the real one than the gap without."], "values": {"mean_charges_e": {"K": 0.87, "Bi": 1.77, "Ge": 1.2, "Cl": -0.63}, "charges_of_unlike_sites_e": {"Cl1": -0.65, "Cl2": -0.6, "Cl3": -0.64, "Cl4": -0.63}, "mean_basin_volumes_Å3": {"K": 21.4, "Bi": 20.6, "Ge": 19.9, "Cl": 32.6}}, "structure": {"cell": {"a": 6, "b": 6.705, "c": 8.822, "alpha": 85.18, "beta": 87.99, "gamma": 88.39}, "sites": [["K", "1a", 0, 0, 0], ["Bi", "1b", 0, 0, 0.5], ["Ge", "2i", 0.4859, 0.4729, 0.251], ["Cl", "2i", 0.2339, 0.8215, 0.2812], ["Cl", "2i", 0.2523, 0.3401, 0.4644], ["Cl", "2i", 0.2796, 0.8645, 0.7255], ["Cl", "2i", 0.2588, 0.3738, 0.0696]], "relaxed_in": "r²SCAN+rVV10", "starting_structure": "a calculated one from the Alexandria database"}, "ground_state": {"method": "r²SCAN+rVV10", "program": "our DFT code", "energy_above_hull_meV_per_atom": 55, "magnetic_order": "none"}, "notes_on_the_results": {"notes": ["The basins leave out 3% of the cell, where the density is under 0.001 electrons per bohr³."]}, "run_times": {"this_property": ["Our DFT code, r²SCAN+rVV10 single point with Bader charges (12 atoms, 120 k-points): 25 s on 16 vCPUs (Intel Xeon)."]}}